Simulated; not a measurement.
{"material": "amorphous Hf₀.₉Al₀.₁O₁.₉₅ on monolayer WSe₂", "family": "amorphous insulators on monolayer channels", "design": {"channel": "WSe2", "host": "Hf", "guest": "Al", "share": 0.1, "nitrogen": 0}, "what": "one cell of amorphous Hf₀.₉Al₀.₁O₁.₉₅", "formula": "Al4Hf31O68", "method": "Quenched from the melt with the learned potential PET-MAD, which also gave the vibrations, and relaxed with its cell in r²SCAN (our DFT code). The gap with vibrations is from one snapshot, so its difference from the gap at rest is noisy. A gap is at Γ. It passes over one filled level for every 20 anions, and up to as many empty ones that are spread over fewer than ten atoms. The optical permittivity is from r²SCAN in VASP.", "check_against_measurements": {"summary": "This method failed its check, against 20 barriers for holes by photoemission on MoS₂ and WS₂ of one or more layers. A change of insulator was 1.31 eV off (root mean square), where 0.5 was allowed and predicting no change gives 1.28. The values were 1.0 eV off, and the worst, one each of TiO₂ and ZnO, 2.5 eV. Three changes of channel on silica were 0.95 eV off, against 0.57. Six conduction edges by internal photoemission were from 0.4 eV too low to 1.4 eV too high. These figures are from before hydrogen was tethered to the anions in the melt. The channel's gap, which the barrier for electrons subtracts, is unchecked, as are the density, the permittivity and the bonds.", "properties": {}}, "caveats": ["By our own rule, a cell is partly crystallised if its cations' strongest Bragg peak is over half a perfect crystal's. Glassy ones have 0.15 to 0.4 of it, and some lie between.", "The hybrid's gaps of these glasses can miss those of real films by about 2 eV either way. Silica's is 9.9 eV against a measured 8.9 (Afanas'ev and Stesmans, 2000)."], "quench_ps": 13.8, "partly_crystallised": false, "density_g_cm3": 8.505, "optical_permittivity_zz": 4.026, "gap_ev": {"r2scan": 4.668, "hse06": 5.762, "dielectric_dependent_pbe0": 6.504, "dielectric_dependent_pbe0_with_vibrations": 6.088}, "cations": {"Al": {"anions_around": 4.25, "median_bond_angstrom": 1.796}, "Hf": {"anions_around": 6.258, "median_bond_angstrom": 2.098}}, "largest_force_left_ev_angstrom": 0.048, "structure_from_learned_potential": {"lattice_angstrom": [[10.955, 0.0, 0.0], [0.0, 10.955, 0.0], [0.0, 0.0, 10.955]], "sites_fractional": [["O", 0.6452, 0.8655, 0.6886], ["Hf", 0.6028, 0.2393, 0.4475], ["Hf", 0.3817, 0.6023, 0.6087], ["O", 0.573, 0.0871, 0.7967], ["Hf", 0.8949, 0.0818, 0.4722], ["O", 0.0368, 0.7411, 0.5554], ["O", 0.133, 0.0481, 0.2629], ["Hf", 0.072, 0.9076, 0.6117], ["O", 0.1074, 0.6946, 0.9582], ["O", 0.9623, 0.1498, 0.1228], ["Hf", 0.1351, 0.214, 0.1552], ["O", 0.3233, 0.5027, 0.4571], ["O", 0.5761, 0.8834, 0.9268], ["O", 0.9752, 0.4093, 0.7322], ["Hf", 0.5605, 0.5384, 0.8878], ["Hf", 0.1199, 0.5528, 0.0839], ["O", 0.668, 0.6539, 0.8099], ["O", 0.9162, 0.2562, 0.5509], ["Hf", 0.2185, 0.1013, 0.4262], ["O", 0.765, 0.3495, 0.2196], ["O", 0.6333, 0.1185, 0.2879], ["Hf", 0.7262, 0.0298, 0.6935], ["O", 0.3266, 0.0381, 0.7995], ["O", 0.7456, 0.9988, 0.0873], ["O", 0.4622, 0.0071, 0.6116], ["O", 0.3831, 0.7669, 0.7131], ["O", 0.9857, 0.9144, 0.4128], ["O", 0.3125, 0.8619, 0.9446], ["O", 0.2522, 0.5255, 0.9554], ["O", 0.56, 0.6028, 0.5663], ["Hf", 0.4567, 0.8195, 0.0675], ["Hf", 0.4724, 0.9144, 0.7773], ["Hf", 0.4592, 0.149, 0.2029], ["O", 0.7796, 0.7292, 0.4875], ["O", 0.0688, 0.0936, 0.5433], ["O", 0.4612, 0.4375, 0.0399], ["O", 0.023, 0.3597, 0.2685], ["Hf", 0.6912, 0.5678, 0.4531], ["O", 0.136, 0.3661, 0.0499], ["Hf", 0.6715, 0.9279, 0.2546], ["O", 0.2327, 0.9324, 0.5141], ["O", 0.3622, 0.7526, 0.2037], ["O", 0.6752, 0.5394, 0.0582], ["O", 0.715, 0.1031, 0.5179], ["O", 0.2255, 0.5385, 0.2386], ["Hf", 0.3087, 0.349, 0.9536], ["Al", 0.9892, 0.7956, 0.9035], ["O", 0.0271, 0.5589, 0.4304], ["O", 0.2208, 0.2613, 0.3256], ["Hf", 0.2803, 0.6801, 0.8614], ["Hf", 0.1597, 0.4297, 0.3856], ["O", 0.1981, 0.6154, 0.7007], ["Hf", 0.642, 0.2382, 0.8838], ["Hf", 0.3825, 0.6178, 0.3164], ["O", 0.048, 0.7596, 0.2336], ["Hf", 0.8112, 0.3642, 0.6629], ["O", 0.4456, 0.6726, 0.9564], ["O", 0.6747, 0.4043, 0.812], ["Hf", 0.952, 0.0902, 0.9387], ["Hf", 0.0927, 0.2564, 0.666], ["O", 0.1036, 0.8973, 0.8009], ["O", 0.3908, 0.0632, 0.3644], ["O", 0.2379, 0.2889, 0.7912], ["O", 0.8474, 0.054, 0.2948], ["Hf", 0.9467, 0.7271, 0.3884], ["Hf", 0.992, 0.9343, 0.2115], ["O", 0.8059, 0.2103, 0.9739], ["O", 0.5054, 0.2606, 0.5885], ["Al", 0.8941, 0.4455, 0.2351], ["O", 0.1302, 0.4113, 0.5649], ["Hf", 0.785, 0.6703, 0.1269], ["Hf", 0.7745, 0.1727, 0.1546], ["O", 0.8856, 0.9619, 0.618], ["Al", 0.7308, 0.8955, 0.9653], ["Hf", 0.0372, 0.562, 0.6292], ["Hf", 0.4211, 0.9076, 0.4705], ["O", 0.7627, 0.2054, 0.7415], ["O", 0.9966, 0.9199, 0.0213], ["O", 0.1457, 0.0997, 0.9888], ["O", 0.6299, 0.7775, 0.1389], ["Hf", 0.5857, 0.4162, 0.1672], ["O", 0.8325, 0.7661, 0.9817], ["O", 0.5967, 0.2348, 0.0815], ["Hf", 0.3898, 0.189, 0.7098], ["O", 0.4144, 0.5274, 0.7734], ["O", 0.817, 0.9772, 0.854], ["O", 0.8276, 0.8187, 0.2497], ["O", 0.4982, 0.9806, 0.1523], ["Al", 0.211, 0.9841, 0.8972], ["O", 0.5584, 0.5524, 0.3021], ["O", 0.3709, 0.7286, 0.4608], ["O", 0.5022, 0.3085, 0.3022], ["O", 0.9321, 0.7222, 0.7649], ["O", 0.8234, 0.5483, 0.6112], ["O", 0.2598, 0.201, 0.5776], ["O", 0.9362, 0.5399, 0.1074], ["Hf", 0.77, 0.7212, 0.6834], ["O", 0.8191, 0.5771, 0.3022], ["O", 0.5765, 0.8686, 0.3911], ["O", 0.7078, 0.3825, 0.4884], ["O", 0.3245, 0.2198, 0.0978], ["O", 0.4586, 0.2806, 0.8608], ["O", 0.0162, 0.1458, 0.7845]]}, "structure_after_r2scan": {"lattice_angstrom": [[10.923, 0.145, -0.014], [0.145, 11.118, -0.336], [-0.014, -0.336, 10.83]], "sites_fractional": [["O", 0.6499, 0.8589, 0.6864], ["Hf", 0.5986, 0.2347, 0.4504], ["Hf", 0.3918, 0.6053, 0.6158], ["O", 0.5741, 0.0786, 0.7951], ["Hf", 0.8972, 0.0858, 0.4665], ["O", 0.0397, 0.7495, 0.5612], ["O", 0.1264, 0.0496, 0.2555], ["Hf", 0.0797, 0.9168, 0.6011], ["O", 0.1012, 0.6982, 0.9561], ["O", 0.958, 0.172, 0.1114], ["Hf", 0.1311, 0.2205, 0.1505], ["O", 0.3265, 0.5121, 0.4592], ["O", 0.5699, 0.8783, 0.928], ["O", 0.9745, 0.4139, 0.7342], ["Hf", 0.5584, 0.5364, 0.8994], ["Hf", 0.1117, 0.5719, 0.0913], ["O", 0.6627, 0.6513, 0.8264], ["O", 0.9104, 0.2573, 0.5466], ["Hf", 0.2199, 0.1062, 0.4175], ["O", 0.7657, 0.3516, 0.2133], ["O", 0.639, 0.1249, 0.2836], ["Hf", 0.7278, 0.0236, 0.6817], ["O", 0.3277, 0.0274, 0.8028], ["O", 0.7421, 0.9979, 0.0823], ["O", 0.4588, 0.9911, 0.6034], ["O", 0.3823, 0.7609, 0.732], ["O", 0.993, 0.9075, 0.408], ["O", 0.2997, 0.8591, 0.9644], ["O", 0.2482, 0.5299, 0.9647], ["O", 0.5763, 0.6099, 0.5795], ["Hf", 0.454, 0.8253, 0.0772], ["Hf", 0.4785, 0.9089, 0.7699], ["Hf", 0.4596, 0.1567, 0.1981], ["O", 0.7858, 0.7187, 0.4938], ["O", 0.0708, 0.1001, 0.5362], ["O", 0.4586, 0.4384, 0.046], ["O", 0.0237, 0.3706, 0.2683], ["Hf", 0.6966, 0.5584, 0.4515], ["O", 0.1393, 0.3725, 0.0589], ["Hf", 0.6793, 0.9346, 0.252], ["O", 0.2345, 0.9366, 0.494], ["O", 0.3805, 0.7823, 0.2415], ["O", 0.6713, 0.5371, 0.0664], ["O", 0.7155, 0.0951, 0.5081], ["O", 0.2279, 0.5487, 0.2424], ["Hf", 0.3046, 0.3533, 0.961], ["Al", 0.9833, 0.7964, 0.8985], ["O", 0.0305, 0.5654, 0.4366], ["O", 0.219, 0.2628, 0.3246], ["Hf", 0.278, 0.6772, 0.8715], ["Hf", 0.1632, 0.4356, 0.3861], ["O", 0.1998, 0.6145, 0.7037], ["Hf", 0.6375, 0.2354, 0.8768], ["Hf", 0.3806, 0.6247, 0.321], ["O", 0.0501, 0.7358, 0.2189], ["Hf", 0.8096, 0.3633, 0.6688], ["O", 0.4401, 0.6692, 0.9774], ["O", 0.6734, 0.4012, 0.8178], ["Hf", 0.9541, 0.0865, 0.9299], ["Hf", 0.0925, 0.2623, 0.668], ["O", 0.0964, 0.9022, 0.7984], ["O", 0.3955, 0.0734, 0.3598], ["O", 0.2333, 0.285, 0.7975], ["O", 0.8587, 0.0512, 0.283], ["Hf", 0.9445, 0.7256, 0.3938], ["Hf", 0.0022, 0.9189, 0.2103], ["O", 0.7967, 0.1943, 0.9641], ["O", 0.5041, 0.2442, 0.597], ["Al", 0.8932, 0.4457, 0.2202], ["O", 0.1275, 0.4093, 0.5619], ["Hf", 0.7844, 0.6718, 0.1215], ["Hf", 0.7745, 0.171, 0.1485], ["O", 0.8946, 0.9741, 0.611], ["Al", 0.7284, 0.8954, 0.9561], ["Hf", 0.0356, 0.5685, 0.6347], ["Hf", 0.4225, 0.9055, 0.4445], ["O", 0.754, 0.2012, 0.729], ["O", 0.995, 0.9208, 0.0226], ["O", 0.142, 0.0977, 0.9865], ["O", 0.6302, 0.7796, 0.1405], ["Hf", 0.5856, 0.4146, 0.1712], ["O", 0.831, 0.7673, 0.979], ["O", 0.594, 0.2355, 0.0792], ["Hf", 0.3854, 0.1771, 0.7129], ["O", 0.4165, 0.5284, 0.7777], ["O", 0.82, 0.9655, 0.8448], ["O", 0.8333, 0.8166, 0.2497], ["O", 0.5027, 0.9871, 0.1517], ["Al", 0.2118, 0.9774, 0.8988], ["O", 0.555, 0.5526, 0.31], ["O", 0.3851, 0.731, 0.4761], ["O", 0.5024, 0.3119, 0.306], ["O", 0.9284, 0.7055, 0.7624], ["O", 0.8214, 0.5381, 0.609], ["O", 0.2609, 0.1991, 0.5791], ["O", 0.9317, 0.5348, 0.0941], ["Hf", 0.7571, 0.7043, 0.6908], ["O", 0.8205, 0.5779, 0.2974], ["O", 0.5924, 0.8801, 0.392], ["O", 0.6972, 0.3781, 0.4932], ["O", 0.3235, 0.2194, 0.0928], ["O", 0.4547, 0.2787, 0.8601], ["O", 0.01, 0.1569, 0.7817]]}, "run_times": ["r²SCAN and HSE06 on the channel in our DFT code, 2 runs (3 to 12 atoms): 24 to 45 s each on 16 vCPUs (AMD EPYC, Intel Xeon).", "melt, quench and vibrations of the glass with PET-MAD, 6 runs (103 atoms): 2,058 to 2,235 s each on 4 vCPUs (AMD EPYC).", "r²SCAN relaxation of the glass in our DFT code, 6 runs (103 atoms): 117 to 565 s each on 16 vCPUs (AMD EPYC, Intel Xeon).", "levels of the glass in our DFT code, once with HSE06 and twice with dielectric-dependent PBE0, 6 runs (103 atoms): 446 to 1,844 s each on 16 vCPUs (AMD EPYC, Intel Xeon).", "melt and quench of the film with PET-MAD, 16 runs (130 atoms): 1,021 to 3,167 s each on 4 vCPUs (AMD EPYC, Intel Xeon).", "relaxation of the sheet on the film with PET-MAD and D3, 16 runs (166 atoms): 396 to 770 s each on 4 vCPUs (AMD EPYC, Intel Xeon).", "r²SCAN+rVV10 relaxation of the stack in our DFT code, 16 runs (166 atoms): 118 to 363 s each on 16 vCPUs (AMD EPYC, Intel Xeon)."]}